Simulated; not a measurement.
{"formula": "K2GdIrO6", "space_group": "Fm-3m", "property": "Mössbauer parameters", "of": {"nucleus": "155Gd"}, "method": {"name": "r²SCAN", "program": "dft", "known_error": "In our tests its isomer shifts missed 17 measured ones by 0.02 mm/s on average, of a range of 0.7."}, "notes": ["The parameters are for atoms at rest. Velocities are for the γ ray of 86.5 keV.", "The isomer shift is against a source in SmPd₃, from the density at the nucleus by a straight line that is fitted to the measured shifts of 17 sites. Thirteen of those sites are in closely related silicides, and none is in an oxide.", "The values leave out spin–orbit coupling.", "The remaining notes are on the crystal's structure and ground state.", "Without a U, r²SCAN can turn an insulating oxide or halide with moments into a metal.", "The magnetic orders were compared without spin–orbit coupling, which is strong on Ir, and can change which is lowest.", "r²SCAN can give a metal moments that are too large, or that the real one lacks, and can choose the wrong order."], "caution": "The crystal's structure or ground state is in some doubt; see the notes after the results.", "values": {"sites": {"Gd": {"isomer_shift_mm_per_s": 0.5, "quadrupole_coupling_mm_per_s": 0}}}, "structure": {"cell": {"a": 8.302}, "sites": [["K", "8c", 0.25, 0.25, 0.25], ["Gd", "4a", 0, 0, 0], ["Ir", "4b", 0.5, 0.5, 0.5], ["O", "24e", 0.2721, 0, 0]], "relaxed_in": "r²SCAN", "starting_structure": "a guess, made by putting other elements into another crystal's structure, and relaxing or resizing it with learned potentials"}, "ground_state": {"method": "r²SCAN", "program": "dft", "energy_above_hull_meV_per_atom": 0, "magnetic_order": "ferrimagnetic", "kind_of_order_is_decided_in_this_method": false}, "notes_on_the_results": {"notes": ["No hyperfine field is given, since in our tests at Eu and Gd its contact part was 3 to 8 times the whole measured field.", "The remaining notes are on the crystal's structure and ground state.", "The magnetic order is undecided, since the lowest states are too close to rank with confidence."]}, "run_times": {"this_property": ["r²SCAN single point with electric field gradients, 2 runs (10 atoms, spin-polarised): 20 s (14×14×14 k-mesh) and 24 s (11×11×11 k-mesh) on 16 vCPUs (AMD EPYC)."]}}